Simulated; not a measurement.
{"formula": "Na3SiH7", "space_group": "C2/m", "property": "spin–orbit splittings at the band edges", "method": {"name": "r²SCAN with spin–orbit coupling", "program": "dft", "known_error": "In our tests on 11 semiconductors with no atom heavier than tellurium, r²SCAN's split-off energies were typically 5% under the measured ones (in Carrier and Wei, arXiv:cond-mat/0403409), while its gaps are usually too narrow, and its spin splittings have had only one test against measurement (Sakano et al., arXiv:1205.3005)."}, "notes": ["The bands, and so the gap, were made self-consistent with spin–orbit coupling, with no atom moved.", "The crystal has an inversion, which with time reversal keeps every level twofold, so no band's spins are split.", "Coordinates of k are in the reciprocal axes of the conventional cell.", "The remaining notes are on the crystal's structure and ground state.", "The gap in r²SCAN is typically 20 to 30% too narrow, by our tests."], "structure": {"cell": {"a": 6.949, "b": 6.612, "c": 5.218, "beta": 93.39}, "sites": [["Na", "2a", 0, 0, 0], ["Na", "4f", 0.25, 0.25, 0.5], ["Si", "2b", 0, 0.5, 0], ["H", "2c", 0, 0, 0.5], ["H", "4i", 0.3748, 0, 0.2512], ["H", "8j", 0.1352, 0.3291, 0.1237]], "relaxed_in": "r²SCAN", "starting_structure": "a calculated one from the Alexandria database"}, "values": {"r²SCAN_gap_without_the_coupling_eV": 2.97, "r²SCAN_gap_with_the_coupling_eV": 2.97, "valence_top_at": "zone-boundary point k = (1, 0, 0)", "conduction_bottom_at": "zone-boundary point k = (0, 0, 0.5)", "valence_spin_splitting_meV": 0, "valence_spin_splitting_coefficient_α_eV_Å": 0, "conduction_spin_splitting_meV": 0, "conduction_spin_splitting_coefficient_α_eV_Å": 0}, "ground_state": {"method": "r²SCAN", "program": "dft", "energy_above_hull_meV_per_atom": 17, "magnetic_order": "none"}, "notes_on_the_results": {"notes": ["Without the coupling, neither edge is a threefold level that lies clear of the other bands, so no split-off energy is given."]}, "run_times": {"this_property": ["r²SCAN+SOC single point with band energies (11 atoms, 96 k-points, with a search for the band edges over many further k-points): 4 s on 16 vCPUs (Intel Xeon)."]}}